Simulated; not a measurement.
{"formula": "ScMnRu2", "space_group": "P4/mmm", "property": "magnetic moments under pressure", "method": {"name": "r²SCAN, from cells of slightly less and more volume with the shape and atoms relaxed, at 0 K", "program": "dft", "known_error": "In our tests of r²SCAN on three strongly magnetic metals, the net moment's fall with pressure was within 12% of the measured one in two of them, but three times too small in YFe₂, and in 29 crystals whose d ln m/d ln V was 1 or more, another meta-GGA found no magnetic order in half, and typically differed by a factor of two in the rest."}, "notes": ["The remaining notes are on the crystal's structure and ground state.", "r²SCAN can give a metal moments that are too large, or that the real one lacks, and can choose the wrong order."], "caution": "The crystal's structure or ground state is in some doubt; see the notes after the results.", "structure": {"cell": {"a": 4.341, "c": 3.139}, "sites": [["Sc", "1a", 0, 0, 0], ["Mn", "1c", 0.5, 0.5, 0], ["Ru", "2e", 0, 0.5, 0.5]], "relaxed_in": "r²SCAN", "starting_structure": "a calculated one from the Alexandria database"}, "values": {"log_moment_slope_with_log_volume": 1.09, "hydrostatic_bulk_modulus_GPa": 168}, "ground_state": {"method": "r²SCAN", "program": "dft", "energy_above_hull_meV_per_atom": 19, "magnetic_order": "ferromagnetic", "kind_of_order_is_decided_in_this_method": false}, "notes_on_the_results": {"notes": ["With 2% less and more volume (steps of 0.02 in ln V), and the shape and atoms relaxed, in the same magnetic order, the pressure changes by +3.52 and −3.20 GPa, which is a bulk modulus of 168 GPa. Each 1% of volume changes a by 0.32% and c by 0.36%.", "The integral of the spin density's size, which is 1.11 μB per atom, changes by −2.19% when squeezed and by +2.18% when stretched, so d ln m/d ln V is 1.09. The net moment changes by −0.026 and +0.027 μB per formula unit.", "The remaining notes are on the crystal's structure and ground state.", "The magnetic order is undecided, since the lowest states are too close to rank with confidence."]}, "run_times": {"this_property": ["r²SCAN relaxation in a fixed cell, 5 runs (4 atoms, 3,388 k-points, spin-polarised, 1 step): 7 to 13 s each on 16 vCPUs, summing to 50 s."]}}